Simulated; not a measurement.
{"material": "amorphous Ge₀.₆Al₀.₄O₁.₁N₀.₄₇ on Si", "family": "amorphous insulators on silicon, germanium and other cubic channels", "design": {"channel": "Si", "host": "Ge", "guest": "Al", "share": 0.4, "nitrogen": 0.3}, "what": "one periodic stack of amorphous Ge₀.₆Al₀.₄O₁.₁N₀.₄₇ and Si(001), with two interfaces", "formula": "Al22Ge33N30O70Si88", "method": "A stack is periodic, with two abrupt interfaces on Si(001), and has no native oxide, interlayer, hydrogen or fixed charge. The insulator has just enough extra anions to take the electrons of the faces' cut bonds. The insulator was melted and quenched between the faces by the learned potential PET-MAD, with every mass set to 25 u, under restraints that keep the channel whole, its back bonds free of anions, the anions apart and the film unpolarised. Then r²SCAN relaxed it for up to about eight steps at one k-point, with the channel's inner planes held, and lined up the two sides by the potentials at their atoms. The insulator's edges are medians over 6 cells of the glass alone, which PET-MAD quenched and r²SCAN relaxed. They are from PBE0 with 1/ε∞ of exact exchange, in one snapshot of PET-MAD's zero-point and 300 K vibrations. The channel's edges are HSE06's at r²SCAN's lattice, with the valence edge raised as spin–orbit coupling raises r²SCAN's. The code is our DFT code, but for the channel's lattice and spin–orbit shift and the glass's ε∞, which are VASP's.", "check_against_measurements": {"summary": "This method failed its check, against internal photoemission from one group on 12 channels and photoemission from seven groups on silicon. Between channels, a change in the insulator's conduction edge over the channel's valence edge was 0.68 eV off (root mean square), where 0.5 was allowed and predicting no change gives 0.70. A change of insulator was 0.69 eV off for electrons, against 0.64, and 0.87 for holes, against 0.92. Without silica, both were about twice as far off as predicting no change. Against internal photoemission, the conduction edges of insulators other than silica lay 0.5 eV too low on silicon, on average, and 0.5 eV too high on germanium. Barriers for holes were 0.7 eV too high on average, and Al₂O₃'s and HfO₂'s on silicon 0.9 to 2.3 eV too high. Nine of the alloy channels weren't compared, SiGe among them. The channel's gap, which the barrier for electrons subtracts, is unchecked, as are the density, the permittivity and the bonds.", "properties": {}}, "caveats": ["The potential feels no long-range field, and it sets where the ions near the interface end up, and so the interface's dipole. Melting eight pairs again in r²SCAN moved their mean barriers by up to 0.7 eV, and the standard errors leave that out.", "A stack has a gap if r²SCAN gives it over 0.3 eV at its one k-point. The others are averaged in, and the mean is unsound if they are the majority.", "By our own rule, a cell is partly crystallised if its cations' strongest Bragg peak is over half a perfect crystal's. Glassy ones have 0.15 to 0.4 of it, and some lie between.", "The hybrid's gaps of these glasses can miss those of real films by about 2 eV either way. Silica's is 9.9 eV against a measured 8.9 (Afanas'ev and Stesmans, 2000)."], "this_stack": {"electron_barrier_ev": null, "hole_barrier_ev": null, "r2scan_gap_at_one_k_point_ev": 0.107}, "mean_of_all_stacks": {"electron_barrier_ev": null, "hole_barrier_ev": null, "percent_with_a_gap": 40.0}, "partly_crystallised": false, "strongest_bragg_peak_of_the_cations": 0.17, "mean_atom_of_the_channel_faces": {"bonds_to_insulator_anions": 2.125, "bonds_to_insulator_cations": 0.188, "bonds_along_the_face": 0.0, "share_with_under_four_bonds": 0.0}, "largest_force_left_ev_angstrom": 0.091, "quench_ps": 14.7, "structure_from_learned_potential": {"lattice_angstrom": [[10.88, 0.0, 0.0], [0.0, 10.88, 0.0], [0.0, 0.0, 32.988]], "sites_fractional": [["Si", 0.9836, 0.999, 0.4085], ["Si", 0.2625, 0.2725, 0.4103], ["Si", 0.0153, 0.4928, 0.4064], ["Si", 0.2071, 0.7205, 0.4177], ["Si", 0.5327, 0.999, 0.4122], ["Si", 0.8005, 0.2941, 0.4242], ["Si", 0.4572, 0.4873, 0.4174], ["Si", 0.7893, 0.7811, 0.4097], ["Si", 0.1317, 0.3722, 0.3638], ["Si", 0.3837, 0.1196, 0.3752], ["Si", 0.1258, 0.877, 0.3727], ["Si", 0.3663, 0.6345, 0.3742], ["Si", 0.6372, 0.3901, 0.3823], ["Si", 0.8641, 0.1379, 0.3721], ["Si", 0.6374, 0.8728, 0.3676], ["Si", 0.8794, 0.6225, 0.3707], ["Si", 0.9965, 0.2474, 0.3287], ["Si", 0.2559, 1.0, 0.3318], ["Si", 0.003, 0.7514, 0.3301], ["Si", 0.2564, 0.5065, 0.3283], ["Si", 0.5082, 0.2548, 0.3349], ["Si", 0.7522, 0.0064, 0.3286], ["Si", 0.4999, 0.7495, 0.3311], ["Si", 0.748, 0.5014, 0.3319], ["Si", 0.125, 0.125, 0.2886], ["Si", 0.375, 0.375, 0.2886], ["Si", 0.125, 0.625, 0.2886], ["Si", 0.375, 0.875, 0.2886], ["Si", 0.625, 0.125, 0.2886], ["Si", 0.875, 0.375, 0.2886], ["Si", 0.625, 0.625, 0.2886], ["Si", 0.875, 0.875, 0.2886], ["Si", 0.0, 0.0, 0.2474], ["Si", 0.25, 0.25, 0.2474], ["Si", 0.0, 0.5, 0.2474], ["Si", 0.25, 0.75, 0.2474], ["Si", 0.5, 0.0, 0.2474], ["Si", 0.75, 0.25, 0.2474], ["Si", 0.5, 0.5, 0.2474], ["Si", 0.75, 0.75, 0.2474], ["Si", 0.125, 0.375, 0.2061], ["Si", 0.375, 0.125, 0.2061], ["Si", 0.125, 0.875, 0.2061], ["Si", 0.375, 0.625, 0.2061], ["Si", 0.625, 0.375, 0.2061], ["Si", 0.875, 0.125, 0.2061], ["Si", 0.625, 0.875, 0.2061], ["Si", 0.875, 0.625, 0.2061], ["Si", 0.0, 0.25, 0.1649], ["Si", 0.25, 0.0, 0.1649], ["Si", 0.0, 0.75, 0.1649], ["Si", 0.25, 0.5, 0.1649], ["Si", 0.5, 0.25, 0.1649], ["Si", 0.75, 0.0, 0.1649], ["Si", 0.5, 0.75, 0.1649], ["Si", 0.75, 0.5, 0.1649], ["Si", 0.125, 0.125, 0.1237], ["Si", 0.375, 0.375, 0.1237], ["Si", 0.125, 0.625, 0.1237], ["Si", 0.375, 0.875, 0.1237], ["Si", 0.625, 0.125, 0.1237], ["Si", 0.875, 0.375, 0.1237], ["Si", 0.625, 0.625, 0.1237], ["Si", 0.875, 0.875, 0.1237], ["Si", 0.9991, 0.9991, 0.0836], ["Si", 0.2507, 0.2535, 0.0771], ["Si", 0.0033, 0.4952, 0.0818], ["Si", 0.2514, 0.7442, 0.0806], ["Si", 0.4938, 0.005, 0.0812], ["Si", 0.7485, 0.2505, 0.0815], ["Si", 0.4966, 0.4996, 0.0834], ["Si", 0.7516, 0.7468, 0.0846], ["Si", 0.1047, 0.3679, 0.0345], ["Si", 0.3817, 0.1271, 0.0338], ["Si", 0.1224, 0.8734, 0.0424], ["Si", 0.3664, 0.6051, 0.0392], ["Si", 0.622, 0.3804, 0.0422], ["Si", 0.8692, 0.1163, 0.042], ["Si", 0.6358, 0.8837, 0.0476], ["Si", 0.8769, 0.6228, 0.0441], ["Si", 0.9992, 0.2148, 0.9942], ["Si", 0.2191, 0.0164, 0.0001], ["Si", 0.9725, 0.7696, 0.0035], ["Si", 0.3386, 0.4978, 0.9734], ["Si", 0.5055, 0.2724, 0.9936], ["Si", 0.7611, 0.9717, 0.9996], ["Si", 0.5007, 0.6775, 0.9879], ["Si", 0.7311, 0.526, 0.0033], ["Ge", 0.9994, 0.0189, 0.6283], ["O", 0.2464, 0.941, 0.954], ["O", 0.6121, 0.2376, 0.9584], ["O", 0.6925, 0.4042, 0.8942], ["O", 0.1902, 0.7302, 0.7623], ["N", 0.2286, 0.5418, 0.938], ["Ge", 0.3237, 0.0714, 0.7902], ["N", 0.0687, 0.4184, 0.6686], ["N", 0.9045, 0.4503, 0.7495], ["Al", 0.6886, 0.7531, 0.7921], ["O", 0.365, 0.4083, 0.5305], ["N", 0.2251, 0.1316, 0.8905], ["O", 0.2203, 0.5597, 0.6036], ["O", 0.2063, 0.366, 0.8446], ["O", 0.9851, 0.0004, 0.913], ["O", 0.6219, 0.0167, 0.518], ["Al", 0.3641, 0.605, 0.9035], ["Ge", 0.1909, 0.5066, 0.6515], ["N", 0.748, 0.7059, 0.9056], ["N", 0.9933, 0.9715, 0.5736], ["Ge", 0.1487, 0.7043, 0.505], ["Ge", 0.6148, 0.5277, 0.7353], ["O", 0.0167, 0.8965, 0.7178], ["Ge", 0.7961, 0.5397, 0.8886], ["N", 0.4565, 0.5791, 0.9514], ["O", 0.3828, 0.3602, 0.7321], ["O", 0.5214, 0.2091, 0.8833], ["O", 0.6189, 0.5224, 0.511], ["Ge", 0.789, 0.3679, 0.7224], ["Ge", 0.3198, 0.5077, 0.7339], ["Ge", 0.0281, 0.4931, 0.7148], ["N", 0.9032, 0.8787, 0.4282], ["O", 0.3819, 0.3624, 0.4081], ["Al", 0.2642, 0.4316, 0.4887], ["Ge", 0.8309, 0.5938, 0.5609], ["O", 0.0244, 0.5838, 0.8112], ["Al", 0.3885, 0.1105, 0.8843], ["Al", 0.8699, 0.8315, 0.4829], ["O", 0.6415, 0.8647, 0.7592], ["O", 0.5526, 0.6387, 0.6489], ["O", 0.1714, 0.5481, 0.5088], ["O", 0.4778, 0.8235, 0.9804], ["O", 0.3518, 0.7783, 0.6333], ["O", 0.001, 0.7735, 0.5101], ["O", 0.4373, 0.7704, 0.8999], ["O", 0.8598, 0.9949, 0.4987], ["Al", 0.5081, 0.0241, 0.5525], ["O", 0.4519, 0.0361, 0.9275], ["N", 0.7293, 0.5811, 0.604], ["O", 0.109, 0.602, 0.4265], ["Ge", 0.9467, 0.858, 0.8276], ["N", 0.2022, 0.3022, 0.459], ["O", 0.4009, 0.5098, 0.4649], ["O", 0.2772, 0.2763, 0.608], ["Ge", 0.9066, 0.7722, 0.9177], ["Ge", 0.5659, 0.5472, 0.601], ["O", 0.7167, 0.5079, 0.6919], ["O", 0.4976, 0.7135, 0.497], ["Ge", 0.2368, 0.9464, 0.5467], ["O", 0.3842, 0.9372, 0.5239], ["Ge", 0.2427, 0.1363, 0.6307], ["Ge", 0.0239, 0.8043, 0.5785], ["O", 0.6463, 0.6513, 0.9979], ["O", 0.4874, 0.1814, 0.566], ["N", 0.9681, 0.5195, 0.9011], ["Ge", 0.3969, 0.0143, 0.7141], ["Al", 0.3077, 0.686, 0.5909], ["N", 0.6255, 0.9583, 0.8794], ["O", 0.0436, 0.1012, 0.4407], ["Al", 0.6172, 0.0883, 0.9202], ["N", 0.5253, 0.3946, 0.5979], ["Ge", 0.4944, 0.2838, 0.7615], ["Ge", 0.7547, 0.13, 0.6686], ["N", 0.7618, 0.2512, 0.4732], ["O", 0.7108, 0.6107, 0.7676], ["N", 0.8782, 0.4844, 0.5239], ["Ge", 0.6085, 0.7947, 0.882], ["Ge", 0.1519, 0.2166, 0.8509], ["Al", 0.3999, 0.8345, 0.4808], ["O", 0.8381, 0.2429, 0.6954], ["O", 0.8489, 0.0209, 0.6462], ["O", 0.2177, 0.6162, 0.8525], ["O", 0.1961, 0.1592, 0.8023], ["O", 0.9941, 0.2143, 0.5136], ["Al", 0.1805, 0.605, 0.7939], ["Al", 0.3944, 0.3183, 0.5749], ["Ge", 0.1355, 0.8754, 0.7543], ["Ge", 0.7979, 0.3477, 0.5172], ["N", 0.3014, 0.5787, 0.6844], ["N", 0.1935, 0.7811, 0.5579], ["Al", 0.867, 0.5683, 0.7916], ["Ge", 0.4343, 0.9255, 0.6373], ["N", 0.2745, 0.9678, 0.7494], ["Ge", 0.9413, 0.7929, 0.6852], ["Al", 0.7116, 0.0887, 0.4837], ["O", 0.9596, 0.6624, 0.5858], ["Al", 0.3424, 0.435, 0.83], ["N", 0.0012, 0.7716, 0.8716], ["O", 0.9073, 0.2587, 0.9588], ["O", 0.0678, 0.9213, 0.8005], ["N", 0.9448, 0.3696, 0.4351], ["O", 0.2789, 0.0183, 0.5912], ["Ge", 0.6602, 0.6743, 0.4968], ["Ge", 0.6579, 0.8833, 0.7071], ["Al", 0.4021, 0.8876, 0.9393], ["O", 0.4464, 0.6255, 0.5684], ["Ge", 0.9919, 0.0533, 0.5245], ["O", 0.4732, 0.3345, 0.8146], ["Ge", 0.0563, 0.6102, 0.8643], ["O", 0.3351, 0.5399, 0.7889], ["Ge", 0.8979, 0.0946, 0.8801], ["N", 0.0937, 0.126, 0.6503], ["O", 0.6428, 0.0683, 0.4357], ["Al", 0.4595, 0.5476, 0.5172], ["N", 0.2483, 0.7669, 0.4662], ["O", 0.9903, 0.6488, 0.6993], ["N", 0.3651, 0.0599, 0.662], ["O", 0.8525, 0.7564, 0.7988], ["O", 0.3866, 0.3519, 0.9762], ["N", 0.6363, 0.364, 0.7478], ["O", 0.8692, 0.8719, 0.9873], ["O", 0.8561, 0.9855, 0.8422], ["N", 0.7452, 0.7397, 0.4573], ["Ge", 0.6041, 0.0334, 0.8299], ["Al", 0.6212, 0.2588, 0.5901], ["Ge", 0.0438, 0.2522, 0.4622], ["N", 0.7713, 0.7807, 0.6818], ["O", 0.5934, 0.738, 0.8332], ["O", 0.4825, 0.6125, 0.728], ["O", 0.7648, 0.7299, 0.5343], ["O", 0.1561, 0.4949, 0.7498], ["N", 0.4505, 0.1235, 0.7555], ["Al", 0.7603, 0.3072, 0.9387], ["O", 0.7935, 0.529, 0.8363], ["N", 0.1125, 0.1154, 0.9795], ["O", 0.1441, 0.0127, 0.5095], ["Al", 0.7191, 0.6369, 0.6563], ["O", 0.4344, 0.4825, 0.8722], ["O", 0.7448, 0.2579, 0.5568], ["Al", 0.427, 0.6936, 0.6788], ["O", 0.6923, 0.0077, 0.9596], ["O", 0.4479, 0.9118, 0.4394], ["Ge", 0.0624, 0.5343, 0.9528], ["O", 0.0184, 0.8438, 0.6367], ["O", 0.4088, 0.0343, 0.8354], ["O", 0.6536, 0.1928, 0.6359], ["O", 0.7661, 0.1679, 0.9013], ["Al", 0.5504, 0.3625, 0.8685], ["O", 0.7727, 0.4599, 0.9617], ["N", 0.4899, 0.8681, 0.6905], ["O", 0.9901, 0.2097, 0.8581], ["N", 0.006, 0.7075, 0.9569], ["O", 0.6756, 0.0435, 0.7048], ["Al", 0.1344, 0.0505, 0.9279], ["O", 0.5299, 0.935, 0.5965]]}, "structure_after_r2scan": {"lattice_angstrom": [[10.88, 0.0, 0.0], [0.0, 10.88, 0.0], [0.0, 0.0, 32.988]], "sites_fractional": [["Si", 0.9773, 0.9997, 0.4082], ["Si", 0.2609, 0.2721, 0.4096], ["Si", 0.0118, 0.4949, 0.4052], ["Si", 0.2035, 0.722, 0.4149], ["Si", 0.5299, 0.0003, 0.4096], ["Si", 0.7952, 0.2968, 0.4234], ["Si", 0.453, 0.4873, 0.416], ["Si", 0.7859, 0.781, 0.4079], ["Si", 0.1299, 0.3726, 0.3639], ["Si", 0.3804, 0.12, 0.3743], ["Si", 0.1218, 0.8805, 0.3726], ["Si", 0.3635, 0.6344, 0.3733], ["Si", 0.6352, 0.3921, 0.3816], ["Si", 0.8596, 0.1398, 0.3723], ["Si", 0.6357, 0.8733, 0.3662], ["Si", 0.8764, 0.6236, 0.3698], ["Si", 0.9952, 0.2464, 0.3287], ["Si", 0.2543, 0.9992, 0.3312], ["Si", 0.0025, 0.752, 0.3297], ["Si", 0.2552, 0.5048, 0.3278], ["Si", 0.5062, 0.2552, 0.3345], ["Si", 0.7524, 0.0069, 0.328], ["Si", 0.4989, 0.7486, 0.3302], ["Si", 0.7476, 0.5012, 0.3309], ["Si", 0.125, 0.125, 0.2886], ["Si", 0.375, 0.375, 0.2886], ["Si", 0.125, 0.625, 0.2886], ["Si", 0.375, 0.875, 0.2886], ["Si", 0.625, 0.125, 0.2886], ["Si", 0.875, 0.375, 0.2886], ["Si", 0.625, 0.625, 0.2886], ["Si", 0.875, 0.875, 0.2886], ["Si", 0.0, 0.0, 0.2474], ["Si", 0.25, 0.25, 0.2474], ["Si", 0.0, 0.5, 0.2474], ["Si", 0.25, 0.75, 0.2474], ["Si", 0.5, 0.0, 0.2474], ["Si", 0.75, 0.25, 0.2474], ["Si", 0.5, 0.5, 0.2474], ["Si", 0.75, 0.75, 0.2474], ["Si", 0.125, 0.375, 0.2061], ["Si", 0.375, 0.125, 0.2061], ["Si", 0.125, 0.875, 0.2061], ["Si", 0.375, 0.625, 0.2061], ["Si", 0.625, 0.375, 0.2061], ["Si", 0.875, 0.125, 0.2061], ["Si", 0.625, 0.875, 0.2061], ["Si", 0.875, 0.625, 0.2061], ["Si", 0.0, 0.25, 0.1649], ["Si", 0.25, 0.0, 0.1649], ["Si", 0.0, 0.75, 0.1649], ["Si", 0.25, 0.5, 0.1649], ["Si", 0.5, 0.25, 0.1649], ["Si", 0.75, 0.0, 0.1649], ["Si", 0.5, 0.75, 0.1649], ["Si", 0.75, 0.5, 0.1649], ["Si", 0.125, 0.125, 0.1237], ["Si", 0.375, 0.375, 0.1237], ["Si", 0.125, 0.625, 0.1237], ["Si", 0.375, 0.875, 0.1237], ["Si", 0.625, 0.125, 0.1237], ["Si", 0.875, 0.375, 0.1237], ["Si", 0.625, 0.625, 0.1237], ["Si", 0.875, 0.875, 0.1237], ["Si", 1.0, 0.9989, 0.083], ["Si", 0.255, 0.2501, 0.0782], ["Si", 0.0041, 0.4971, 0.0824], ["Si", 0.2503, 0.7464, 0.0806], ["Si", 0.4946, 0.0043, 0.081], ["Si", 0.7484, 0.2514, 0.0816], ["Si", 0.4968, 0.4994, 0.0834], ["Si", 0.7541, 0.7448, 0.0843], ["Si", 0.1073, 0.3615, 0.0388], ["Si", 0.3858, 0.128, 0.0334], ["Si", 0.1253, 0.8762, 0.0409], ["Si", 0.3677, 0.6091, 0.0402], ["Si", 0.6244, 0.3833, 0.042], ["Si", 0.8707, 0.1193, 0.0422], ["Si", 0.643, 0.8893, 0.0483], ["Si", 0.8833, 0.626, 0.0433], ["Si", 0.0018, 0.2208, 0.9948], ["Si", 0.2221, 0.0229, 0.0], ["Si", 0.9761, 0.7742, 0.0019], ["Si", 0.3461, 0.5025, 0.974], ["Si", 0.5065, 0.2761, 0.9939], ["Si", 0.7652, 0.9752, 0.9986], ["Si", 0.5068, 0.6824, 0.9907], ["Si", 0.7333, 0.5314, 0.004], ["Ge", 0.9861, 0.0127, 0.6257], ["O", 0.2549, 0.9543, 0.9534], ["O", 0.6102, 0.2427, 0.9577], ["O", 0.6836, 0.4104, 0.8928], ["O", 0.1777, 0.7393, 0.7546], ["N", 0.2442, 0.555, 0.9368], ["Ge", 0.3194, 0.0804, 0.7894], ["N", 0.0602, 0.4282, 0.6639], ["N", 0.8951, 0.4379, 0.7435], ["Al", 0.6826, 0.766, 0.79], ["O", 0.3592, 0.4131, 0.529], ["N", 0.2366, 0.1533, 0.8907], ["O", 0.2172, 0.5654, 0.6006], ["O", 0.2122, 0.3868, 0.8436], ["O", 0.9984, 0.0338, 0.9107], ["O", 0.6153, 0.0206, 0.5158], ["Al", 0.3891, 0.6124, 0.9078], ["Ge", 0.1841, 0.5162, 0.6483], ["N", 0.7361, 0.6989, 0.9012], ["N", 0.99, 0.9687, 0.5706], ["Ge", 0.1485, 0.7049, 0.5014], ["Ge", 0.6137, 0.5413, 0.7319], ["O", 0.9995, 0.9061, 0.7191], ["Ge", 0.7773, 0.5417, 0.8804], ["N", 0.4728, 0.5776, 0.9547], ["O", 0.3736, 0.3683, 0.7296], ["O", 0.5272, 0.2148, 0.8792], ["O", 0.6128, 0.528, 0.5116], ["Ge", 0.7746, 0.3696, 0.7146], ["Ge", 0.3129, 0.5164, 0.7307], ["Ge", 0.0179, 0.4961, 0.7108], ["N", 0.8976, 0.8781, 0.4279], ["O", 0.3847, 0.3566, 0.4098], ["Al", 0.2599, 0.4325, 0.4869], ["Ge", 0.8248, 0.5941, 0.5587], ["O", 0.9974, 0.6026, 0.802], ["Al", 0.3954, 0.1164, 0.8821], ["Al", 0.8583, 0.8292, 0.4822], ["O", 0.6169, 0.868, 0.7568], ["O", 0.5439, 0.6475, 0.6458], ["O", 0.166, 0.5493, 0.5067], ["O", 0.4804, 0.8275, 0.9817], ["O", 0.3424, 0.7868, 0.6306], ["O", 0.9969, 0.7745, 0.5091], ["O", 0.4455, 0.7752, 0.9016], ["O", 0.8522, 0.9944, 0.4977], ["Al", 0.5011, 0.0303, 0.5498], ["O", 0.4626, 0.0392, 0.9243], ["N", 0.7198, 0.5902, 0.6008], ["O", 0.1049, 0.6049, 0.4256], ["Ge", 0.9354, 0.8931, 0.8283], ["N", 0.1976, 0.3018, 0.4581], ["O", 0.3955, 0.5136, 0.4634], ["O", 0.2657, 0.2795, 0.6057], ["Ge", 0.9043, 0.7303, 0.9142], ["Ge", 0.5576, 0.5524, 0.5986], ["O", 0.7101, 0.5162, 0.6876], ["O", 0.4908, 0.7177, 0.4959], ["Ge", 0.2304, 0.9501, 0.5444], ["O", 0.3777, 0.9431, 0.5215], ["Ge", 0.2258, 0.1403, 0.6281], ["Ge", 0.0147, 0.8026, 0.5685], ["O", 0.6532, 0.662, 0.0004], ["O", 0.4772, 0.1878, 0.5627], ["N", 0.9467, 0.5623, 0.8952], ["Ge", 0.3844, 0.024, 0.7121], ["Al", 0.3019, 0.6935, 0.5884], ["N", 0.6374, 0.9635, 0.8755], ["O", 0.0327, 0.1009, 0.4419], ["Al", 0.6259, 0.0941, 0.9186], ["N", 0.5152, 0.3995, 0.5972], ["Ge", 0.487, 0.2948, 0.7589], ["Ge", 0.7393, 0.1293, 0.6625], ["N", 0.7582, 0.2513, 0.4727], ["O", 0.7163, 0.6251, 0.7632], ["N", 0.8739, 0.4843, 0.5224], ["Ge", 0.6108, 0.8006, 0.8789], ["Ge", 0.1604, 0.2385, 0.8515], ["Al", 0.3957, 0.8391, 0.4786], ["O", 0.8224, 0.2521, 0.6845], ["O", 0.8292, 0.0275, 0.6358], ["O", 0.1927, 0.6324, 0.8415], ["O", 0.198, 0.1749, 0.803], ["O", 0.9853, 0.2179, 0.5128], ["Al", 0.1635, 0.6155, 0.7867], ["Al", 0.3841, 0.3231, 0.5734], ["Ge", 0.1245, 0.8873, 0.7533], ["Ge", 0.7979, 0.3441, 0.5171], ["N", 0.2949, 0.5879, 0.6818], ["N", 0.1893, 0.7834, 0.554], ["Al", 0.8523, 0.5448, 0.785], ["Ge", 0.4212, 0.9367, 0.6344], ["N", 0.2645, 0.9803, 0.7486], ["Ge", 0.9299, 0.7998, 0.6857], ["Al", 0.707, 0.0887, 0.4812], ["O", 0.9528, 0.6661, 0.5839], ["Al", 0.3414, 0.4621, 0.8275], ["N", 0.987, 0.7944, 0.8697], ["O", 0.9076, 0.2692, 0.9607], ["O", 0.0699, 0.9284, 0.8015], ["N", 0.9398, 0.3728, 0.4339], ["O", 0.2701, 0.0207, 0.5894], ["Ge", 0.6526, 0.6771, 0.4947], ["Ge", 0.6455, 0.89, 0.7055], ["Al", 0.409, 0.8959, 0.9403], ["O", 0.4389, 0.6304, 0.5663], ["Ge", 0.9848, 0.0558, 0.5221], ["O", 0.4702, 0.354, 0.8117], ["Ge", 0.0371, 0.6392, 0.8542], ["O", 0.3256, 0.5562, 0.7841], ["Ge", 0.9092, 0.128, 0.8806], ["N", 0.075, 0.1292, 0.6458], ["O", 0.6399, 0.0701, 0.4332], ["Al", 0.4531, 0.551, 0.5156], ["N", 0.2446, 0.7715, 0.4635], ["O", 0.9707, 0.6522, 0.7005], ["N", 0.3483, 0.0668, 0.6602], ["O", 0.8317, 0.8084, 0.8002], ["O", 0.386, 0.3551, 0.9768], ["N", 0.6287, 0.3758, 0.744], ["O", 0.8721, 0.8755, 0.9876], ["O", 0.8658, 0.0354, 0.8391], ["N", 0.7367, 0.738, 0.4547], ["Ge", 0.6112, 0.0442, 0.8276], ["Al", 0.609, 0.2625, 0.5883], ["Ge", 0.0377, 0.255, 0.4607], ["N", 0.7595, 0.7883, 0.6808], ["O", 0.5875, 0.7378, 0.8312], ["O", 0.4806, 0.6233, 0.7248], ["O", 0.765, 0.7335, 0.5305], ["O", 0.1464, 0.4992, 0.746], ["N", 0.4428, 0.1341, 0.7535], ["Al", 0.7584, 0.3161, 0.9399], ["O", 0.7737, 0.5111, 0.829], ["N", 0.1186, 0.1257, 0.9801], ["O", 0.1384, 0.0184, 0.5076], ["Al", 0.7106, 0.6486, 0.6527], ["O", 0.4388, 0.4998, 0.87], ["O", 0.739, 0.2629, 0.5579], ["Al", 0.4199, 0.7044, 0.6758], ["O", 0.6967, 0.0126, 0.9585], ["O", 0.447, 0.9126, 0.4374], ["Ge", 0.0768, 0.5391, 0.9521], ["O", 0.0025, 0.8469, 0.6382], ["O", 0.4085, 0.0397, 0.8333], ["O", 0.6237, 0.1859, 0.6337], ["O", 0.7699, 0.1848, 0.9022], ["Al", 0.5465, 0.3694, 0.8645], ["O", 0.7678, 0.4672, 0.9616], ["N", 0.4794, 0.8805, 0.6872], ["O", 0.9991, 0.2489, 0.8604], ["N", 0.012, 0.7099, 0.9561], ["O", 0.6793, 0.048, 0.7038], ["Al", 0.1452, 0.0706, 0.9275], ["O", 0.5203, 0.9434, 0.5944]]}, "definitions": "The barrier for holes is the channel's valence edge less the insulator's, and that for electrons is the insulator's conduction edge less the channel's. By our own rule, the glass's valence edge passes over one filled level for every 20 anions, which in oxides usually puts it 0.2 to 0.7 eV under the highest, and with nitrogen can put it further. Its conduction edge passes over up to as many empty levels that are spread over fewer than ten atoms.", "notes_on_the_results": {"why_null": "Most of this design's stacks have no gap, so charge can cross their interfaces and pin the line-up. The mean barriers are left null, as are those of each stack with no gap."}, "run_times": ["r²SCAN and HSE06 on the channel's crystal in our DFT code (8 atoms): 26 s on 16 vCPUs (Intel Xeon).", "melt, quench and vibrations of the glass with PET-MAD, 6 runs (123 atoms): 1,290 to 2,899 s each on 4 vCPUs (AMD EPYC, Intel Xeon).", "r²SCAN relaxation of the glass in our DFT code, 6 runs (123 atoms): 88 to 394 s each on 16 vCPUs (AMD EPYC, Intel Xeon).", "levels of the glass in our DFT code, once with HSE06 and twice with dielectric-dependent PBE0, 6 runs (123 atoms): 463 to 954 s each on 16 vCPUs (AMD EPYC, Intel Xeon).", "melt and quench of the insulator on the channel with PET-MAD, 10 runs (243 atoms): 631 to 1,514 s each on 16 vCPUs (AMD EPYC, Intel Xeon).", "r²SCAN relaxation of the stack in our DFT code, 10 runs (243 atoms): 106 to 282 s each on 16 vCPUs (AMD EPYC)."]}